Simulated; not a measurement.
{"formula": "ZrSiS", "space_group": "P4/nmm", "property": "Seebeck coefficient against doping and temperature", "of": {"carriers": "holes"}, "method": {"name": "Boltzmann equation at a constant relaxation time, on HSE06's bands with spin–orbit coupling, as our own script fitted them to its levels and r²SCAN's", "program": "The DFT code and BoltzTraP2 26.3.1", "known_error": "In our tests on five undoped semimetals at 300 K, it had the wrong sign in two, and missed the measured coefficients by 8 to 79 μV/K, while it gave another, Fe₂VAl, a false gap of about 1 eV. In later tests with the DFT code on ScAs and WSi₂, whose bands overlap by over 1 eV, it had the right signs, and missed their small coefficients by up to 7 μV/K. Our only test on a doped crystal whose bands overlap by over 0.1 eV in r²SCAN was Cu₃SbSe₄, which is really a semiconductor, and there it missed measured coefficients by up to 370 μV/K."}, "notes": ["BoltzTraP2 interpolated the bands from 679 k-points that symmetry leaves distinct, and misses further points near the edges by about 14 meV.", "Each mass is that of one parabolic band with as many holes and the same conductivity or Seebeck coefficient. Those are of the holes alone, and count the undoped crystal's own among them.", "The values without an axis are for grains of all orientations side by side.", "While one sign of carrier conducts, the coefficient depends on how the relaxation time changes with energy, and not on its length. The second set of values has scattering in proportion to the density of states, which in doped crystals missed measurements by more, nearly always falling short, and sometimes had the wrong sign. Among undoped semimetals it had the measured sign in CoSi, NbP, NbAs, TaAs and ScAs, but on r²SCAN's bands not in Fe₂VAl.", "Doping only moves the Fermi level in the static crystal's bands, which is crude at 10²¹ per cm³. Phonon drag and polarons are left out, and whether the crystal can be so doped or so heated isn't calculated."], "caution": "Some of these results are doubtful; see the notes after them.", "structure": {"origin_choice": 2, "cell": {"a": 3.549, "c": 8.146}, "sites": [["Zr", "2c", 0.25, 0.25, 0.2684], ["Si", "2a", 0.75, 0.25, 0], ["S", "2c", 0.25, 0.25, 0.6228]], "relaxed_in": "r²SCAN", "starting_structure": "a measured one from the Crystallography Open Database"}, "values": {"seebeck_coefficient_microvolt_per_K": null}, "ground_state": {"method": "r²SCAN", "program": "dft", "energy_above_hull_meV_per_atom": 0, "magnetic_order": "none"}, "notes_on_the_results": {"notes": ["The interpolation misses further points near the edges by about 14 meV, which is more than our check allows. So the figures are only a guide, and aren't counted as this crystal's values.", "The bands are r²SCAN's, corrected by a fit to HSE06's own levels at 63 k-points. Near the edges the fit misses a point that is left out of it by about 8 meV, on average.", "The bands have an overlap of 0.42 eV, against an overlap of 0.38 eV in r²SCAN with spin–orbit coupling. A narrow gap or an overlap can change much with the method, and these results with it.", "Within 0.3 eV of their top, the valence bands have maxima at a point near k = (0.38, 0, 0.5) (4 valleys) and at a point near k = (0.31, 0.09, 0) (8 valleys, 0.27 eV lower). Here k is in the reciprocal axes of the conventional cell. Valleys with a barrier of under 15 meV between them count as one.", "If the real crystal has a gap, even HSE06 may leave it too narrow or closed, since the structure was relaxed without one, which can move the bonds that set it.", "The undoped crystal's own electrons and holes change the coefficient by 10 μV/K or more up to 10²⁰ per cm³ at 300 K, up to 10²¹ at 600 K and up to 10²¹ at 900 K, and the second set's often at heavier doping and lower temperature too. Those values hang on the overlap, and on giving electrons and holes the same relaxation time.", "The undoped values hang on the overlap, and the coefficient above all on the assumption that electrons and holes have the same relaxation time. At 300 K the two sets disagree even in its sign, so the bands alone don't settle it.", "The highest power factor is sought among the dopings of 10¹⁷ to 10²¹ per cm³ that give the coefficient the carriers' own sign, and leave the Fermi level within 0.5 eV of the overlap. At 600 and 900 K it is still rising at one of those limits. At 300, 600 and 900 K its coefficient is under 100 μV/K in size, so the carriers' own conduction of heat would leave a poor thermoelectric."]}, "run_times": {"this_property": ["r²SCAN+SOC single point with band energies, 10 runs (6 atoms, 486 k-points): from 6 s (bands at 15 k-points) to 17 s (bands at 133 k-points) on 16 vCPUs (AMD EPYC), summing to 1.7 min.", "Gaussian-process model of a hybrid's correction to the bands, 3 runs: 2 s each on 4 vCPUs (AMD EPYC), summing to 6 s.", "HSE06+SOC single point with band energies, 2 runs (6 atoms, 64 k-points, light settings): 48 s (bands at 20 k-points) and 49 s (bands at 28 k-points) on 16 vCPUs (AMD EPYC).", "BoltzTraP2, band interpolation and Boltzmann transport (6 atoms, 7 bands, 679 irreducible k-points): 30 s on 4 vCPUs (AMD EPYC).", "BoltzTraP2, band interpolation and search for valleys (6 atoms, 7 bands, 679 irreducible k-points): 27 s on 4 vCPUs (AMD EPYC).", "Together these used 58 vCPU-minutes."]}}